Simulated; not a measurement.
{"material": "amorphous Si₇₃La₂₇ oxynitride with 73% N", "family": "silicate glasses and oxynitrides", "design": {"base": "Si", "second": "La", "second_percent": 27, "third": null, "third_percent": 0, "fourth": null, "fourth_percent": 0, "nitrogen": 73}, "nominal_atomic_percent": {"La": 11.41, "N": 42.15, "O": 15.59, "Si": 30.85}, "method": "One cell of this glass, which learned potentials quenched from the melt and DFT then relaxed. One cell's values scatter about the glass's. Springs kept the hot anions from pairing. So fast a quench leaves more disorder than a real glass has, and the composition may really crystallise or unmix. VASP then calculated the cells in r²SCAN+rVV10 at one k-point, without spin. A cell counts as relaxed if no force is over 0.15 eV/Å. A learned potential proposes how the ions follow a strain or a field, and directions in which it slides are pinned. That can leave one cell's modulus a fifth too high. The moduli are Voigt's averages, an upper bound. Neighbours are counted within 1.32 times the cation's usual distance to its three nearest anions, and their means are over the cations. The mean bond length averages each kind of bond's median. The formation energy is from the elements' crystals and molecules, whose runs had their own cutoff and k-meshes, with no correction. The electrons' responses are plain r²SCAN's. The spectrum is of independent electrons on a finer mesh, with the empty bands raised by HSE06's shift. Tauc's line is fitted where α is 30,000 to 200,000 per cm, and no gap is given where it ends well below the cells' lowest transitions. The index is at 633 nm, from ε∞ in a finite field, with that spectrum's dispersion.", "check_against_measurements": {"summary": "Against measurements on dense films and bulk glasses of oxides and oxynitrides, this method's mean error, and its root-mean-square error in a change, were: density 1% low and 5% (45 cases); Young's modulus 18% low and 21% (29 cases); index 1% high and 3% (34 cases); dielectric constant κ 3% low and 37% (76 cases); Tauc gap 13% low and 23% (31 cases, and 1 with no value). Over amorphous materials of all sorts, they were 1% high and 2% for 50 bond lengths, and 1% high and 13% for 53 coordination numbers. No formation energy or thermal conductivity was compared.", "properties": {"density": {"bar": "met", "least_change_taken_as_resolved": "12%"}, "Young's modulus": {"bar": "missed, with an error in a change of 21% (23% among films), against a bar of 11% and 64% for predicting no change", "least_change_taken_as_resolved": "26%"}, "refractive index": {"bar": "missed, with an error in a change of 4.1% among films, against a bar of 3.5% and 19% for predicting no change", "least_change_taken_as_resolved": "7%"}, "dielectric constant κ": {"bar": "missed, with an error in a change of 37% (45% among films), against a bar of 15% and 90% for predicting no change", "least_change_taken_as_resolved": "45%"}, "Tauc gap": {"bar": "missed, with an error in a change of 23%, against a bar of 9% and 39% for predicting no change", "least_change_taken_as_resolved": "26%"}, "mean bond length": {"bar": "missed, with an error in a change of 2.7% among films, against a bar of 2% and 22% for predicting no change", "least_change_taken_as_resolved": "4%"}, "mean coordination number": {"bar": "missed, with an error in a change of 13% (15% among films), against a bar of 10% and 69% for predicting no change", "least_change_taken_as_resolved": "17%"}}}, "atoms_in_the_cell": {"La": 11, "N": 41, "O": 15, "Si": 30}, "density_g_per_cm3": 4.18, "youngs_modulus_gpa": 131.001, "mean_coordination": 4.756, "mean_bond_length_angstrom": 2.062, "formation_energy_ev_per_atom": -1.781, "bulk_modulus_gpa": 96.936, "shear_modulus_gpa": 51.382, "failures": [], "structure_from_the_learned_potential": {"cubic_cell_side_angstrom": 10.821, "positions_angstrom": {"La": [[7.26, 6.304, 5.948], [8.28, 7.923, 10.036], [2.995, 2.33, 3.322], [10.228, 1.669, 7.762], [4.074, 9.764, 0.798], [3.292, 6.207, 2.43], [7.496, 0.805, 10.518], [0.747, 4.47, 5.397], [7.757, 9.316, 3.614], [6.874, 2.352, 5.466], [1.536, 9.609, 7.994]], "N": [[0.613, 9.701, 1.343], [10.423, 9.098, 5.666], [9.551, 5.525, 2.724], [1.145, 3.259, 9.717], [7.701, 8.974, 6.098], [10.363, 3.027, 3.797], [3.667, 9.264, 5.266], [5.894, 0.219, 4.31], [10.28, 4.013, 0.954], [6.636, 9.244, 8.877], [8.663, 4.556, 7.371], [0.439, 5.558, 7.528], [5.302, 2.379, 2.619], [1.656, 2.777, 7.085], [3.675, 1.369, 5.453], [5.332, 7.783, 7.226], [5.199, 0.703, 9.775], [3.977, 3.258, 8.948], [2.975, 5.086, 7.451], [10.639, 0.288, 3.601], [9.032, 2.804, 9.583], [2.594, 10.679, 2.949], [6.536, 4.586, 9.501], [0.48, 0.528, 9.877], [3.909, 9.131, 9.148], [8.941, 9.935, 0.156], [5.441, 10.585, 6.928], [1.479, 8.08, 3.561], [7.789, 5.935, 1.0], [9.059, 7.338, 7.718], [9.725, 5.474, 9.795], [1.153, 0.355, 6.267], [3.167, 0.727, 8.167], [7.026, 4.417, 3.584], [0.034, 6.965, 0.943], [5.461, 4.353, 6.657], [9.27, 1.099, 5.549], [5.207, 4.947, 1.342], [7.961, 1.436, 3.055], [5.675, 7.116, 10.324], [7.326, 7.12, 3.766]], "O": [[0.39, 8.658, 9.854], [4.037, 8.394, 2.778], [2.942, 1.518, 0.023], [10.534, 6.473, 5.13], [1.414, 4.612, 2.839], [3.276, 4.199, 4.792], [1.95, 6.667, 9.4], [4.11, 6.455, 5.302], [1.019, 1.59, 1.522], [6.786, 2.653, 8.063], [2.485, 7.741, 0.768], [2.45, 7.587, 6.954], [6.193, 10.726, 1.627], [9.651, 10.059, 7.938], [9.912, 8.25, 3.16]], "Si": [[2.477, 1.368, 6.647], [5.927, 3.919, 2.461], [4.634, 10.787, 5.402], [10.615, 4.18, 2.602], [1.306, 1.749, 10.685], [5.507, 3.809, 8.29], [9.206, 8.848, 6.926], [4.001, 4.924, 6.056], [3.871, 1.668, 9.498], [9.573, 5.644, 0.924], [10.817, 7.89, 4.538], [1.226, 7.427, 10.618], [2.356, 3.664, 8.337], [6.328, 1.005, 2.854], [7.931, 3.801, 8.726], [4.641, 10.551, 8.468], [7.877, 5.804, 2.873], [6.466, 9.23, 7.174], [3.948, 7.829, 6.2], [5.284, 8.091, 9.034], [10.575, 10.042, 10.705], [10.315, 3.858, 10.125], [0.989, 0.146, 2.395], [9.456, 1.607, 3.84], [9.696, 5.798, 8.061], [0.364, 8.198, 2.127], [2.899, 9.157, 3.688], [10.642, 10.81, 5.297], [6.249, 5.629, 0.108], [1.87, 6.276, 7.828]]}}, "structure_relaxed_by_dft": {"cubic_cell_side_angstrom": 10.816, "positions_angstrom": {"La": [[7.236, 6.322, 5.963], [8.281, 7.907, 10.036], [3.005, 2.333, 3.293], [10.241, 1.64, 7.78], [4.092, 9.742, 0.807], [3.312, 6.161, 2.483], [7.491, 0.797, 10.541], [0.75, 4.445, 5.366], [7.88, 9.37, 3.737], [6.86, 2.437, 5.468], [1.556, 9.598, 8.042]], "N": [[0.626, 9.668, 1.35], [10.368, 9.089, 5.632], [9.561, 5.506, 2.729], [1.086, 3.231, 9.675], [7.687, 8.964, 6.146], [10.354, 3.018, 3.798], [3.7, 9.279, 5.256], [5.947, 0.226, 4.343], [10.241, 3.983, 0.95], [6.619, 9.241, 8.907], [8.636, 4.534, 7.359], [0.453, 5.46, 7.563], [5.335, 2.376, 2.662], [1.628, 2.773, 7.029], [3.679, 1.385, 5.434], [5.302, 7.799, 7.245], [5.181, 0.75, 9.775], [3.919, 3.31, 8.91], [2.947, 5.092, 7.348], [10.663, 0.28, 3.608], [8.972, 2.773, 9.573], [2.621, 10.666, 2.927], [6.507, 4.601, 9.493], [0.502, 0.496, 9.878], [3.884, 9.151, 9.161], [8.932, 9.917, 0.157], [5.429, 10.598, 6.949], [1.514, 8.075, 3.575], [7.776, 5.936, 1.016], [9.081, 7.314, 7.717], [9.686, 5.445, 9.788], [1.168, 0.314, 6.274], [3.149, 0.764, 8.167], [7.031, 4.449, 3.603], [0.027, 6.931, 0.923], [5.462, 4.389, 6.624], [9.276, 1.089, 5.544], [5.211, 4.924, 1.352], [7.995, 1.388, 3.005], [5.635, 7.122, 10.35], [7.39, 7.154, 3.804]], "O": [[0.364, 8.64, 9.852], [4.058, 8.372, 2.768], [2.931, 1.591, 0.035], [10.603, 6.473, 5.181], [1.425, 4.564, 2.802], [3.321, 4.247, 4.691], [1.952, 6.72, 9.332], [4.122, 6.492, 5.269], [0.99, 1.568, 1.516], [6.72, 2.673, 8.036], [2.458, 7.692, 0.783], [2.424, 7.604, 6.904], [6.155, 10.721, 1.637], [9.66, 10.04, 7.941], [9.947, 8.194, 3.146]], "Si": [[2.472, 1.365, 6.628], [5.947, 3.916, 2.476], [4.66, 10.805, 5.406], [10.605, 4.154, 2.586], [1.292, 1.749, 10.677], [5.459, 3.852, 8.274], [9.205, 8.827, 6.934], [4.008, 4.954, 5.994], [3.858, 1.725, 9.494], [9.558, 5.627, 0.924], [0.028, 7.879, 4.539], [1.218, 7.393, 10.594], [2.279, 3.698, 8.282], [6.345, 0.992, 2.871], [7.886, 3.786, 8.717], [4.614, 10.582, 8.481], [7.895, 5.832, 2.887], [6.447, 9.243, 7.205], [3.945, 7.856, 6.188], [5.257, 8.098, 9.054], [10.571, 10.022, 10.717], [10.26, 3.825, 10.12], [1.01, 0.124, 2.391], [9.465, 1.59, 3.833], [9.688, 5.76, 8.054], [0.414, 8.147, 2.117], [2.933, 9.152, 3.685], [10.645, 10.794, 5.307], [6.227, 5.635, 0.123], [1.859, 6.278, 7.772]]}}, "run_times": ["melt and quench on the learned potential PET-MAD-S 1.6 (with VASP's single points, to correct its pressure), 6 runs (97 to 102 atoms): 4,301 to 6,828 s each on 4 vCPUs (AMD EPYC, Intel Xeon).", "r²SCAN+rVV10 relaxation in VASP, 6 runs (97 to 102 atoms): 386 to 1,906 s each on 16 vCPUs (AMD EPYC).", "r²SCAN response to a field in VASP, 4 runs (97 atoms): 1,183 to 2,634 s each on 16 vCPUs (AMD EPYC, Intel Xeon).", "r²SCAN+rVV10 force constants in VASP, 4 runs (97 atoms): 827 to 1,343 s each on 16 vCPUs (AMD EPYC).", "r²SCAN+rVV10 elastic constants in VASP, 6 runs (97 to 102 atoms): 860 to 2,378 s each on 16 vCPUs (AMD EPYC, Intel Xeon).", "HSE06 levels in VASP, 4 runs (97 atoms): 219 to 263 s each on 16 vCPUs (AMD EPYC).", "r²SCAN optical spectrum in VASP, 4 runs (97 atoms): 861 to 1,294 s each on 16 vCPUs (AMD EPYC)."]}